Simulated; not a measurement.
{"formula": "Ti9O2N4", "space_group": "P-3c1", "property": "electric field gradients and quadrupole couplings", "method": {"name": "r²SCAN", "program": "dft", "known_error": "In our tests on 74 crystals, 83 quadrupole couplings of various elements lay typically 10% from the measured ones, and within 25% four times in five, though small ones can be far off."}, "notes": ["The gradients are for atoms at rest. Vzz is the tensor's principal value of largest size. A coupling is the size of eQVzz/h, for the isotope's tabulated quadrupole moment Q (Stone, IAEA, INDC(NDS)-0833, 2021). A site's number counts its element's sites in the structure's order."], "caution": "Some of these results are doubtful; see the notes after them.", "structure": {"cell": {"a": 5.17, "c": 14.412}, "sites": [["Ti", "6f", 0.3314, 0, 0.25], ["Ti", "12g", 0.0089, 0.3448, 0.5825], ["O", "4c", 0, 0, 0.1615], ["N", "4d", "1/3", "2/3", 0.1736], ["N", "4d", "1/3", "2/3", 0.4935]], "relaxed_in": "r²SCAN", "starting_structure": "a calculated one from the Alexandria database"}, "values": {"sites": {"Ti1": {"Vzz_1e21_V_per_m2": -4.88, "asymmetry": 0.46, "isotope": "49Ti", "quadrupole_coupling_size_MHz": 29.1, "highest_NQR_line_MHz": 6.11}, "Ti2": {"Vzz_1e21_V_per_m2": -2.71, "asymmetry": 0.65, "isotope": "49Ti", "quadrupole_coupling_size_MHz": 16.2, "highest_NQR_line_MHz": 3.32}, "O": {"Vzz_1e21_V_per_m2": -1.21, "asymmetry": 0.0, "isotope": "17O", "quadrupole_coupling_size_MHz": 0.747, "highest_NQR_line_MHz": 0.224}, "N1": {"Vzz_1e21_V_per_m2": -0.68, "asymmetry": 0.0, "Vzz_axis": "along c", "isotope": "14N", "quadrupole_coupling_size_MHz": 0.337, "highest_NQR_line_MHz": 0.253}, "N2": {"Vzz_1e21_V_per_m2": -0.47, "asymmetry": 0.0, "Vzz_axis": "along c", "isotope": "14N", "quadrupole_coupling_size_MHz": 0.233, "highest_NQR_line_MHz": 0.175}}}, "ground_state": {"method": "r²SCAN", "program": "dft", "energy_above_hull_meV_per_atom": 42, "magnetic_order": "none"}, "notes_on_the_results": {"notes": ["By Löwdin's projections, N1's p orbital along the axis of Vzz holds 1.42 electrons, and the two across it 1.42 each on average; N2's p orbital along the axis of Vzz holds 1.41 electrons, and the two across it 1.41 each on average. These counts move charge from anions to cations, so they compare only between sites with like neighbours, and to about 0.03 electron. In our tests an imbalance of under 0.2 electron followed the gradient poorly.", "At Ti1, Ti2 and O, a coarser mesh of k-points may change the gradient by up to a quarter, or by 0.04 × 10²¹ V/m² where it is small."]}, "run_times": {"this_property": ["r²SCAN single point with electric field gradients, 2 runs (30 atoms): 13 s (192 k-points) and 15 s (400 k-points) on 16 vCPUs (AMD EPYC).", "r²SCAN single point (30 atoms, 400 k-points): 26 s on 16 vCPUs (AMD EPYC).", "Together these used 14 vCPU-minutes."]}}